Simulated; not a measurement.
{"material": "amorphous Al₀.₉Ho₀.₁O₁.₅ on Si", "family": "amorphous insulators on silicon, germanium and other cubic channels", "design": {"channel": "Si", "host": "Al", "guest": "Ho", "share": 0.1, "nitrogen": 0}, "what": "one periodic stack of amorphous Al₀.₉Ho₀.₁O₁.₅ and Si(001), with two interfaces", "formula": "Al47Ho5O94Si88", "method": "A stack is periodic, with two abrupt interfaces on Si(001), and has no native oxide, interlayer, hydrogen or fixed charge. The insulator has just enough extra anions to take the electrons of the faces' cut bonds. The insulator was melted and quenched between the faces by the learned potential PET-MAD, with every mass set to 25 u, under restraints that keep the channel whole, its back bonds free of anions, the anions apart and the film unpolarised. Then r²SCAN relaxed it for up to about eight steps at one k-point, with the channel's inner planes held, and lined up the two sides by the potentials at their atoms. The insulator's edges are medians over 6 cells of the glass alone, which PET-MAD quenched and r²SCAN relaxed. They are from PBE0 with 1/ε∞ of exact exchange, in one snapshot of PET-MAD's zero-point and 300 K vibrations. The channel's edges are HSE06's at r²SCAN's lattice, with the valence edge raised as spin–orbit coupling raises r²SCAN's. The code is our DFT code, but for the channel's lattice and spin–orbit shift and the glass's ε∞, which are VASP's.", "check_against_measurements": {"summary": "This method failed its check, against internal photoemission from one group on 12 channels and photoemission from seven groups on silicon. Between channels, a change in the insulator's conduction edge over the channel's valence edge was 0.68 eV off (root mean square), where 0.5 was allowed and predicting no change gives 0.70. A change of insulator was 0.69 eV off for electrons, against 0.64, and 0.87 for holes, against 0.92. Without silica, both were about twice as far off as predicting no change. Against internal photoemission, the conduction edges of insulators other than silica lay 0.5 eV too low on silicon, on average, and 0.5 eV too high on germanium. Barriers for holes were 0.7 eV too high on average, and Al₂O₃'s and HfO₂'s on silicon 0.9 to 2.3 eV too high. Nine of the alloy channels weren't compared, SiGe among them. The channel's gap, which the barrier for electrons subtracts, is unchecked, as are the density, the permittivity and the bonds.", "properties": {}}, "known_limit": "Where our DFT code holds a lanthanide's 4f shell in the core, it uses pslibrary's PAW files with an added f projector. That projector was set by agreement with VASP, so a repeat in VASP isn't wholly independent.", "caveats": ["The potential feels no long-range field, and it sets where the ions near the interface end up, and so the interface's dipole. Melting eight pairs again in r²SCAN moved their mean barriers by up to 0.7 eV, and the standard errors leave that out.", "A stack has a gap if r²SCAN gives it over 0.3 eV at its one k-point. The others are averaged in, and the mean is unsound if they are the majority.", "The learned potential treated Ho as Y. DFT has Ho with its 4f shell in the core, so the edges leave out any 4f levels.", "By our own rule, a cell is partly crystallised if its cations' strongest Bragg peak is over half a perfect crystal's. Glassy ones have 0.15 to 0.4 of it, and some lie between.", "The hybrid's gaps of these glasses can miss those of real films by about 2 eV either way. Silica's is 9.9 eV against a measured 8.9 (Afanas'ev and Stesmans, 2000)."], "why_null": "On silicon, melts by this potential put the conduction edges of Al₂O₃, AlN and ZrO₂ 0.9 to 1.7 eV below those from internal photoemission, so such melts' barriers are left null where the cations are mostly Al or mostly Zr.", "against_photoemission": "This very pair wasn't compared. In the check's Al₂O₃ on Si, the insulator's conduction edge over the channel's valence edge is 1.37 eV below the median of 4 series of measurements (whose values span 0.6 eV), and the barrier for holes is 1.87 eV above the median of 6 series of measurements (whose values span 1.0 eV). This design may miss by another amount.", "this_stack": {"electron_barrier_ev": null, "hole_barrier_ev": null, "r2scan_gap_at_one_k_point_ev": 1.294}, "mean_of_all_stacks": {"electron_barrier_ev": null, "hole_barrier_ev": null, "percent_with_a_gap": 80.0}, "partly_crystallised": false, "strongest_bragg_peak_of_the_cations": 0.257, "mean_atom_of_the_channel_faces": {"bonds_to_insulator_anions": 2.0, "bonds_to_insulator_cations": 0.0, "bonds_along_the_face": 0.0, "share_with_under_four_bonds": 0.0}, "largest_force_left_ev_angstrom": 0.083, "quench_ps": 13.8, "structure_from_learned_potential": {"lattice_angstrom": [[10.88, 0.0, 0.0], [0.0, 10.88, 0.0], [0.0, 0.0, 30.835]], "sites_fractional": [["Si", 0.0201, 0.034, 0.4437], ["Si", 0.2322, 0.2362, 0.4381], ["Si", 0.0212, 0.518, 0.4354], ["Si", 0.2194, 0.7299, 0.4474], ["Si", 0.5161, 0.0335, 0.4368], ["Si", 0.7296, 0.239, 0.4427], ["Si", 0.5313, 0.5286, 0.4446], ["Si", 0.7396, 0.7374, 0.4448], ["Si", 0.1317, 0.3796, 0.3936], ["Si", 0.3756, 0.1343, 0.3934], ["Si", 0.1227, 0.8786, 0.4016], ["Si", 0.3759, 0.6318, 0.403], ["Si", 0.628, 0.3837, 0.3988], ["Si", 0.8754, 0.1323, 0.3988], ["Si", 0.6314, 0.8812, 0.3999], ["Si", 0.8765, 0.6333, 0.3971], ["Si", 0.9998, 0.2543, 0.3527], ["Si", 0.2504, 0.9979, 0.3539], ["Si", 0.0018, 0.7569, 0.3536], ["Si", 0.2601, 0.506, 0.3534], ["Si", 0.5039, 0.2585, 0.3524], ["Si", 0.7542, 0.0021, 0.3539], ["Si", 0.5008, 0.7549, 0.3557], ["Si", 0.7545, 0.5035, 0.3534], ["Si", 0.125, 0.125, 0.3087], ["Si", 0.375, 0.375, 0.3087], ["Si", 0.125, 0.625, 0.3087], ["Si", 0.375, 0.875, 0.3087], ["Si", 0.625, 0.125, 0.3087], ["Si", 0.875, 0.375, 0.3087], ["Si", 0.625, 0.625, 0.3087], ["Si", 0.875, 0.875, 0.3087], ["Si", 0.0, 0.0, 0.2646], ["Si", 0.25, 0.25, 0.2646], ["Si", 0.0, 0.5, 0.2646], ["Si", 0.25, 0.75, 0.2646], ["Si", 0.5, 0.0, 0.2646], ["Si", 0.75, 0.25, 0.2646], ["Si", 0.5, 0.5, 0.2646], ["Si", 0.75, 0.75, 0.2646], ["Si", 0.125, 0.375, 0.2205], ["Si", 0.375, 0.125, 0.2205], ["Si", 0.125, 0.875, 0.2205], ["Si", 0.375, 0.625, 0.2205], ["Si", 0.625, 0.375, 0.2205], ["Si", 0.875, 0.125, 0.2205], ["Si", 0.625, 0.875, 0.2205], ["Si", 0.875, 0.625, 0.2205], ["Si", 0.0, 0.25, 0.1764], ["Si", 0.25, 0.0, 0.1764], ["Si", 0.0, 0.75, 0.1764], ["Si", 0.25, 0.5, 0.1764], ["Si", 0.5, 0.25, 0.1764], ["Si", 0.75, 0.0, 0.1764], ["Si", 0.5, 0.75, 0.1764], ["Si", 0.75, 0.5, 0.1764], ["Si", 0.125, 0.125, 0.1323], ["Si", 0.375, 0.375, 0.1323], ["Si", 0.125, 0.625, 0.1323], ["Si", 0.375, 0.875, 0.1323], ["Si", 0.625, 0.125, 0.1323], ["Si", 0.875, 0.375, 0.1323], ["Si", 0.625, 0.625, 0.1323], ["Si", 0.875, 0.875, 0.1323], ["Si", 0.0055, 0.9935, 0.0874], ["Si", 0.2514, 0.2519, 0.0872], ["Si", 0.998, 0.4959, 0.0872], ["Si", 0.2546, 0.7524, 0.0879], ["Si", 0.5, 0.9992, 0.0863], ["Si", 0.7515, 0.2533, 0.0879], ["Si", 0.4994, 0.5008, 0.0874], ["Si", 0.7494, 0.7523, 0.0855], ["Si", 0.1243, 0.3729, 0.0419], ["Si", 0.3831, 0.1346, 0.0424], ["Si", 0.1409, 0.8771, 0.0407], ["Si", 0.3802, 0.6323, 0.0429], ["Si", 0.6288, 0.382, 0.0428], ["Si", 0.8799, 0.124, 0.0463], ["Si", 0.6212, 0.8762, 0.0386], ["Si", 0.8766, 0.622, 0.0422], ["Si", 0.0263, 0.2149, 0.9997], ["Si", 0.2537, 0.0272, 0.9953], ["Si", 0.0317, 0.7232, 0.0026], ["Si", 0.2354, 0.5225, 0.0027], ["Si", 0.5278, 0.241, 0.997], ["Si", 0.7307, 0.0327, 0.0017], ["Si", 0.5176, 0.7295, 0.9907], ["Si", 0.7298, 0.5221, 0.9954], ["O", 0.1088, 0.3307, 0.6254], ["O", 0.0505, 0.222, 0.8695], ["O", 0.4702, 0.7669, 0.942], ["O", 0.6276, 0.6289, 0.9827], ["O", 0.4183, 0.0921, 0.79], ["Al", 0.4724, 0.8695, 0.7232], ["O", 0.4321, 0.1292, 0.6288], ["O", 0.3667, 0.8707, 0.6405], ["O", 0.25, 0.1887, 0.7092], ["O", 0.3857, 0.6073, 0.6148], ["O", 0.6712, 0.4891, 0.5808], ["Al", 0.9118, 0.8412, 0.6183], ["O", 0.7702, 0.1146, 0.6625], ["Al", 0.3579, 0.714, 0.6554], ["O", 0.2844, 0.3799, 0.8794], ["O", 0.811, 0.395, 0.8387], ["Al", 0.1145, 0.6026, 0.7146], ["O", 0.4328, 0.976, 0.4737], ["O", 0.1993, 0.2678, 0.8015], ["Al", 0.4951, 0.9752, 0.6364], ["O", 0.9839, 0.3573, 0.789], ["O", 0.7183, 0.2077, 0.577], ["O", 0.6873, 0.727, 0.5701], ["Al", 0.8309, 0.998, 0.7927], ["Al", 0.3738, 0.493, 0.8433], ["O", 0.8993, 0.1407, 0.7973], ["Al", 0.787, 0.0733, 0.6041], ["O", 0.1292, 0.5454, 0.5996], ["O", 0.9586, 0.2329, 0.9536], ["O", 0.3203, 0.3707, 0.6538], ["O", 0.8656, 0.3846, 0.6289], ["O", 0.7934, 0.992, 0.9557], ["Ho", 0.0808, 0.1415, 0.7607], ["Al", 0.827, 0.4194, 0.7811], ["O", 0.2959, 0.2967, 0.48], ["Al", 0.8376, 0.9291, 0.5169], ["Ho", 0.6783, 0.3847, 0.8941], ["Al", 0.4299, 0.7555, 0.8878], ["O", 0.2157, 0.5265, 0.811], ["O", 0.8925, 0.4969, 0.5524], ["O", 0.9844, 0.9784, 0.8978], ["Al", 0.108, 0.8641, 0.772], ["Al", 0.3737, 0.1206, 0.573], ["O", 0.0799, 0.9578, 0.7238], ["O", 0.864, 0.9405, 0.5756], ["O", 0.0718, 0.8366, 0.6314], ["O", 0.4826, 0.2126, 0.5379], ["O", 0.8191, 0.8201, 0.8867], ["Al", 0.5998, 0.6211, 0.7091], ["Al", 0.2007, 0.677, 0.8337], ["O", 0.0715, 0.7328, 0.8581], ["Al", 0.9595, 0.1392, 0.9089], ["O", 0.5, 0.225, 0.7124], ["O", 0.0537, 0.7177, 0.7476], ["Al", 0.4489, 0.2703, 0.6587], ["Al", 0.6431, 0.1617, 0.5249], ["O", 0.2439, 0.7871, 0.794], ["O", 0.6376, 0.63, 0.4589], ["O", 0.3282, 0.0048, 0.9502], ["Al", 0.1708, 0.3169, 0.6825], ["O", 0.0092, 0.3032, 0.5509], ["O", 0.9892, 0.584, 0.6764], ["O", 0.4931, 0.4687, 0.4927], ["O", 0.4712, 0.8531, 0.7799], ["O", 0.7633, 0.4555, 0.9505], ["Al", 0.3328, 0.9303, 0.8072], ["O", 0.9474, 0.4274, 0.4676], ["Ho", 0.1922, 0.9745, 0.6679], ["Al", 0.2822, 0.4753, 0.6092], ["O", 0.3581, 0.4266, 0.5622], ["Al", 0.3924, 0.399, 0.9231], ["Al", 0.6353, 0.3338, 0.71], ["Al", 0.85, 0.4957, 0.6889], ["Al", 0.679, 0.1056, 0.8701], ["Al", 0.4454, 0.2086, 0.8287], ["O", 0.1569, 0.4457, 0.7257], ["O", 0.4126, 0.9715, 0.5605], ["O", 0.2655, 0.7881, 0.493], ["Al", 0.0699, 0.6684, 0.6323], ["O", 0.8, 0.3388, 0.7016], ["O", 0.5781, 0.9972, 0.8973], ["O", 0.3515, 0.9755, 0.7168], ["O", 0.9697, 0.7799, 0.96], ["O", 0.1293, 0.1344, 0.4537], ["O", 0.6131, 0.144, 0.4606], ["Al", 0.5313, 0.441, 0.7763], ["O", 0.4915, 0.2908, 0.948], ["O", 0.8182, 0.1837, 0.8819], ["O", 0.6325, 0.1373, 0.985], ["O", 0.7183, 0.9848, 0.8332], ["O", 0.4972, 0.4707, 0.8863], ["O", 0.9167, 0.6843, 0.6035], ["O", 0.5003, 0.7785, 0.5301], ["Al", 0.5499, 0.7217, 0.7991], ["Al", 0.9158, 0.2642, 0.8363], ["Al", 0.6133, 0.8712, 0.5578], ["O", 0.5384, 0.474, 0.7194], ["O", 0.3414, 0.1489, 0.8702], ["O", 0.6564, 0.7043, 0.7556], ["Al", 0.8893, 0.8868, 0.934], ["O", 0.3312, 0.6457, 0.867], ["O", 0.7653, 0.2715, 0.496], ["Al", 0.4046, 0.0212, 0.9016], ["O", 0.802, 0.7949, 0.4882], ["O", 0.4856, 0.5752, 0.8028], ["O", 0.4258, 0.3562, 0.8062], ["O", 0.5738, 0.7562, 0.8553], ["Al", 0.7361, 0.9764, 0.6898], ["O", 0.948, 0.1388, 0.6165], ["O", 0.7315, 0.6033, 0.6772], ["O", 0.1357, 0.1173, 0.9844], ["O", 0.0271, 0.235, 0.6971], ["O", 0.3706, 0.8984, 0.865], ["O", 0.5985, 0.3324, 0.6494], ["O", 0.9492, 0.8857, 0.8023], ["O", 0.6726, 0.3617, 0.7693], ["O", 0.5752, 0.9499, 0.688], ["O", 0.7784, 0.9495, 0.743], ["Al", 0.3837, 0.8789, 0.5142], ["Al", 0.3826, 0.1281, 0.7357], ["Al", 0.7921, 0.6073, 0.5779], ["O", 0.6326, 0.9679, 0.6054], ["Al", 0.2096, 0.2489, 0.8588], ["O", 0.1839, 0.0012, 0.7979], ["Al", 0.0772, 0.2024, 0.5893], ["O", 0.3104, 0.468, 0.9628], ["O", 0.1315, 0.6209, 0.9856], ["O", 0.8281, 0.8606, 0.6663], ["O", 0.8595, 0.5407, 0.7462], ["O", 0.686, 0.9974, 0.5241], ["Al", 0.8978, 0.369, 0.5156], ["Al", 0.4024, 0.347, 0.5162], ["Ho", 0.8549, 0.7454, 0.7303], ["Al", 0.7076, 0.3524, 0.6077], ["Al", 0.0036, 0.43, 0.5925], ["Al", 0.8939, 0.2346, 0.6651], ["O", 0.5856, 0.2239, 0.8555], ["O", 0.9532, 0.0031, 0.4894], ["O", 0.2153, 0.129, 0.5822], ["O", 0.4702, 0.7184, 0.6977], ["Al", 0.9695, 0.8489, 0.8583], ["O", 0.1188, 0.6185, 0.4571], ["Ho", 0.5107, 0.5937, 0.557], ["Al", 0.6709, 0.873, 0.8727], ["Al", 0.1401, 0.41, 0.7833], ["O", 0.2083, 0.6708, 0.6731]]}, "structure_after_r2scan": {"lattice_angstrom": [[10.88, 0.0, 0.0], [0.0, 10.88, 0.0], [0.0, 0.0, 30.835]], "sites_fractional": [["Si", 0.0181, 0.0295, 0.4435], ["Si", 0.2275, 0.2322, 0.4381], ["Si", 0.019, 0.5147, 0.4367], ["Si", 0.2171, 0.7255, 0.4483], ["Si", 0.5085, 0.0259, 0.4387], ["Si", 0.7243, 0.2318, 0.4427], ["Si", 0.5276, 0.5222, 0.4451], ["Si", 0.7333, 0.7312, 0.445], ["Si", 0.1285, 0.3773, 0.3942], ["Si", 0.3719, 0.1295, 0.3943], ["Si", 0.1211, 0.8744, 0.4021], ["Si", 0.3727, 0.6273, 0.4038], ["Si", 0.6254, 0.3794, 0.3991], ["Si", 0.8725, 0.128, 0.3991], ["Si", 0.6261, 0.8771, 0.4008], ["Si", 0.874, 0.6299, 0.3981], ["Si", 0.9976, 0.2521, 0.3528], ["Si", 0.2476, 0.995, 0.3538], ["Si", 0.9995, 0.754, 0.3539], ["Si", 0.2572, 0.5031, 0.3534], ["Si", 0.5009, 0.254, 0.3527], ["Si", 0.7504, 0.9988, 0.3541], ["Si", 0.4979, 0.7511, 0.3558], ["Si", 0.7527, 0.5013, 0.3535], ["Si", 0.125, 0.125, 0.3087], ["Si", 0.375, 0.375, 0.3087], ["Si", 0.125, 0.625, 0.3087], ["Si", 0.375, 0.875, 0.3087], ["Si", 0.625, 0.125, 0.3087], ["Si", 0.875, 0.375, 0.3087], ["Si", 0.625, 0.625, 0.3087], ["Si", 0.875, 0.875, 0.3087], ["Si", 0.0, 0.0, 0.2646], ["Si", 0.25, 0.25, 0.2646], ["Si", 0.0, 0.5, 0.2646], ["Si", 0.25, 0.75, 0.2646], ["Si", 0.5, 0.0, 0.2646], ["Si", 0.75, 0.25, 0.2646], ["Si", 0.5, 0.5, 0.2646], ["Si", 0.75, 0.75, 0.2646], ["Si", 0.125, 0.375, 0.2205], ["Si", 0.375, 0.125, 0.2205], ["Si", 0.125, 0.875, 0.2205], ["Si", 0.375, 0.625, 0.2205], ["Si", 0.625, 0.375, 0.2205], ["Si", 0.875, 0.125, 0.2205], ["Si", 0.625, 0.875, 0.2205], ["Si", 0.875, 0.625, 0.2205], ["Si", 0.0, 0.25, 0.1764], ["Si", 0.25, 0.0, 0.1764], ["Si", 0.0, 0.75, 0.1764], ["Si", 0.25, 0.5, 0.1764], ["Si", 0.5, 0.25, 0.1764], ["Si", 0.75, 0.0, 0.1764], ["Si", 0.5, 0.75, 0.1764], ["Si", 0.75, 0.5, 0.1764], ["Si", 0.125, 0.125, 0.1323], ["Si", 0.375, 0.375, 0.1323], ["Si", 0.125, 0.625, 0.1323], ["Si", 0.375, 0.875, 0.1323], ["Si", 0.625, 0.125, 0.1323], ["Si", 0.875, 0.375, 0.1323], ["Si", 0.625, 0.625, 0.1323], ["Si", 0.875, 0.875, 0.1323], ["Si", 0.0054, 0.9926, 0.0879], ["Si", 0.2503, 0.2508, 0.087], ["Si", 0.998, 0.4941, 0.0873], ["Si", 0.2544, 0.7511, 0.0879], ["Si", 0.5004, 0.9975, 0.0865], ["Si", 0.7512, 0.2522, 0.0881], ["Si", 0.4994, 0.4998, 0.0877], ["Si", 0.749, 0.7493, 0.0852], ["Si", 0.1199, 0.368, 0.0412], ["Si", 0.3797, 0.1289, 0.0427], ["Si", 0.1354, 0.8727, 0.041], ["Si", 0.3769, 0.6265, 0.043], ["Si", 0.6248, 0.3771, 0.0432], ["Si", 0.877, 0.12, 0.047], ["Si", 0.6174, 0.871, 0.0382], ["Si", 0.8724, 0.6146, 0.0419], ["Si", 0.0211, 0.208, 0.9996], ["Si", 0.2487, 0.0197, 0.9969], ["Si", 0.0269, 0.7172, 0.0036], ["Si", 0.232, 0.5168, 0.0029], ["Si", 0.5239, 0.2343, 0.9982], ["Si", 0.7286, 0.0275, 0.0027], ["Si", 0.5125, 0.7218, 0.9911], ["Si", 0.7238, 0.5132, 0.9951], ["O", 0.0865, 0.3048, 0.6274], ["O", 0.0322, 0.2014, 0.8695], ["O", 0.462, 0.7509, 0.9415], ["O", 0.6265, 0.6257, 0.9838], ["O", 0.4008, 0.0713, 0.7898], ["Al", 0.4543, 0.8515, 0.7202], ["O", 0.418, 0.1144, 0.6281], ["O", 0.3453, 0.8514, 0.6419], ["O", 0.2326, 0.1669, 0.7085], ["O", 0.3757, 0.5928, 0.6141], ["O", 0.6574, 0.4711, 0.5819], ["Al", 0.8997, 0.8194, 0.6181], ["O", 0.7543, 0.0915, 0.662], ["Al", 0.3411, 0.6947, 0.6554], ["O", 0.2706, 0.3578, 0.8804], ["O", 0.792, 0.3718, 0.8384], ["Al", 0.0977, 0.5796, 0.7147], ["O", 0.4333, 0.9768, 0.4797], ["O", 0.182, 0.2454, 0.802], ["Al", 0.4722, 0.9538, 0.6278], ["O", 0.9663, 0.3345, 0.7894], ["O", 0.7042, 0.1901, 0.5773], ["O", 0.681, 0.7031, 0.5706], ["Al", 0.8129, 0.9742, 0.7909], ["Al", 0.3569, 0.4721, 0.8429], ["O", 0.8811, 0.1176, 0.7967], ["Al", 0.7703, 0.0525, 0.6034], ["O", 0.1185, 0.5209, 0.6007], ["O", 0.9509, 0.2174, 0.9535], ["O", 0.3034, 0.3524, 0.653], ["O", 0.8491, 0.3646, 0.6302], ["O", 0.7921, 0.9865, 0.9566], ["Ho", 0.0637, 0.119, 0.761], ["Al", 0.8086, 0.3958, 0.7806], ["O", 0.2883, 0.2915, 0.4808], ["Al", 0.8371, 0.9216, 0.5156], ["Ho", 0.6617, 0.3644, 0.8946], ["Al", 0.4155, 0.7342, 0.8876], ["O", 0.1967, 0.5039, 0.8119], ["O", 0.8822, 0.476, 0.5539], ["O", 0.9697, 0.9597, 0.8969], ["Al", 0.0894, 0.8419, 0.7717], ["Al", 0.3593, 0.112, 0.5725], ["O", 0.0636, 0.9376, 0.724], ["O", 0.8508, 0.9178, 0.5751], ["O", 0.0581, 0.8146, 0.6331], ["O", 0.4731, 0.1995, 0.5378], ["O", 0.8023, 0.802, 0.8878], ["Al", 0.5832, 0.5997, 0.7083], ["Al", 0.1829, 0.6555, 0.8342], ["O", 0.0536, 0.7118, 0.8585], ["Al", 0.9409, 0.1197, 0.9097], ["O", 0.4815, 0.2063, 0.7126], ["O", 0.0344, 0.6964, 0.7467], ["Al", 0.4326, 0.2521, 0.6586], ["Al", 0.6343, 0.1488, 0.5241], ["O", 0.2249, 0.7646, 0.7942], ["O", 0.6327, 0.6237, 0.4604], ["O", 0.3191, 0.9901, 0.9513], ["Al", 0.1523, 0.2947, 0.6825], ["O", 0.9977, 0.2843, 0.5512], ["O", 0.9742, 0.5595, 0.6763], ["O", 0.4894, 0.4611, 0.4936], ["O", 0.4525, 0.8312, 0.7776], ["O", 0.7472, 0.4445, 0.9494], ["Al", 0.3156, 0.9082, 0.806], ["O", 0.9472, 0.424, 0.4696], ["Ho", 0.1763, 0.957, 0.6688], ["Al", 0.2753, 0.4605, 0.6088], ["O", 0.3538, 0.412, 0.5627], ["Al", 0.3806, 0.3838, 0.9232], ["Al", 0.6184, 0.312, 0.7099], ["Al", 0.8344, 0.4702, 0.6883], ["Al", 0.6623, 0.0849, 0.8691], ["Al", 0.4273, 0.1877, 0.8284], ["O", 0.1394, 0.4225, 0.7261], ["O", 0.3972, 0.9583, 0.5666], ["O", 0.264, 0.7831, 0.4941], ["Al", 0.0572, 0.646, 0.6326], ["O", 0.7826, 0.3137, 0.7023], ["O", 0.5636, 0.9765, 0.8971], ["O", 0.3303, 0.9548, 0.7178], ["O", 0.9596, 0.7697, 0.9611], ["O", 0.1253, 0.1309, 0.4548], ["O", 0.6075, 0.1372, 0.4611], ["Al", 0.5121, 0.42, 0.7756], ["O", 0.4861, 0.2824, 0.9489], ["O", 0.8002, 0.1631, 0.8822], ["O", 0.631, 0.1328, 0.9862], ["O", 0.7021, 0.9633, 0.8325], ["O", 0.4837, 0.4515, 0.8849], ["O", 0.9063, 0.662, 0.6044], ["O", 0.498, 0.7713, 0.5324], ["Al", 0.5314, 0.701, 0.7973], ["Al", 0.8978, 0.2418, 0.836], ["Al", 0.6259, 0.8502, 0.5558], ["O", 0.522, 0.4532, 0.7189], ["O", 0.3244, 0.1271, 0.8702], ["O", 0.6412, 0.6802, 0.7552], ["Al", 0.8755, 0.8713, 0.9341], ["O", 0.3148, 0.6249, 0.8672], ["O", 0.7602, 0.2618, 0.4961], ["Al", 0.3894, 0.9997, 0.9012], ["O", 0.7928, 0.7865, 0.4896], ["O", 0.4656, 0.5548, 0.8016], ["O", 0.4079, 0.3358, 0.8063], ["O", 0.5577, 0.735, 0.8538], ["Al", 0.715, 0.9521, 0.6879], ["O", 0.9309, 0.1167, 0.6158], ["O", 0.7175, 0.5819, 0.6776], ["O", 0.1352, 0.1149, 0.9857], ["O", 0.009, 0.2102, 0.6981], ["O", 0.3549, 0.8773, 0.8646], ["O", 0.5828, 0.313, 0.6497], ["O", 0.9316, 0.8643, 0.8023], ["O", 0.6531, 0.3394, 0.7693], ["O", 0.554, 0.9296, 0.6839], ["O", 0.759, 0.9236, 0.7415], ["Al", 0.3809, 0.8715, 0.5173], ["Al", 0.3653, 0.1072, 0.7353], ["Al", 0.7828, 0.5837, 0.5788], ["O", 0.6227, 0.9471, 0.6033], ["Al", 0.1919, 0.228, 0.8595], ["O", 0.1665, 0.979, 0.7979], ["Al", 0.0607, 0.1809, 0.589], ["O", 0.3044, 0.4617, 0.9622], ["O", 0.13, 0.6183, 0.9866], ["O", 0.8112, 0.8377, 0.6651], ["O", 0.8432, 0.5166, 0.7457], ["O", 0.685, 0.9879, 0.5236], ["Al", 0.8932, 0.3553, 0.515], ["Al", 0.3986, 0.3373, 0.5159], ["Ho", 0.8361, 0.7199, 0.7276], ["Al", 0.6918, 0.3329, 0.6079], ["Al", 0.9911, 0.4074, 0.5937], ["Al", 0.8775, 0.2102, 0.6653], ["O", 0.5675, 0.2027, 0.8555], ["O", 0.9541, 0.9956, 0.4899], ["O", 0.2017, 0.1149, 0.5818], ["O", 0.4543, 0.6974, 0.6971], ["Al", 0.9534, 0.8298, 0.8584], ["O", 0.1154, 0.6155, 0.459], ["Ho", 0.5039, 0.5821, 0.557], ["Al", 0.6542, 0.8515, 0.8721], ["Al", 0.1221, 0.3872, 0.7836], ["O", 0.194, 0.6456, 0.6735]]}, "definitions": "The barrier for holes is the channel's valence edge less the insulator's, and that for electrons is the insulator's conduction edge less the channel's. By our own rule, the glass's valence edge passes over one filled level for every 20 anions, which in oxides usually puts it 0.2 to 0.7 eV under the highest, and with nitrogen can put it further. Its conduction edge passes over up to as many empty levels that are spread over fewer than ten atoms.", "run_times": ["r²SCAN and HSE06 on the channel's crystal in our DFT code (8 atoms): 26 s on 16 vCPUs (Intel Xeon).", "melt, quench and vibrations of the glass with PET-MAD, 6 runs (120 atoms): 2,425 to 4,408 s each on 4 vCPUs (AMD EPYC).", "r²SCAN relaxation of the glass in our DFT code, 6 runs (120 atoms): 76 to 588 s each on 16 vCPUs (AMD EPYC, Intel Xeon).", "levels of the glass in our DFT code, once with HSE06 and twice with dielectric-dependent PBE0, 6 runs (120 atoms): 117 to 457 s each on 16 vCPUs (AMD EPYC, Intel Xeon).", "melt and quench of the insulator on the channel with PET-MAD, 10 runs (234 atoms): 1,118 to 1,549 s each on 16 vCPUs (AMD EPYC).", "r²SCAN relaxation of the stack in our DFT code, 10 runs (234 atoms): 147 to 346 s each on 16 vCPUs (Intel Xeon)."]}